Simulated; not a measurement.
{"formula": "YPtSn3", "space_group": "Cmmm", "property": "electric field gradients and quadrupole couplings", "method": {"name": "r²SCAN", "program": "dft", "known_error": "These runs use's own PAW data, which differ from the ground state's."}, "notes": ["The gradients are for atoms at rest. Vzz is the tensor's principal value of largest size. A site's number counts its element's sites in the structure's order.", "Spin–orbit coupling is left out, which can move the gradients at and beside Pt and Sn. In our tests it moved some heavy elements' by next to nothing, and Bi's in Bi₂Se₃ by over half.", "We haven't compared a gradient at Pt with measurement, so the known error doesn't cover it.", "The remaining notes are on the crystal's structure and ground state.", "r²SCAN puts grey tin, the reference for Sn, about 0.1 eV per atom too far below white tin, the metal (against the real difference in Mehl et al., arXiv:2010.07168). So a metal's formation energy can be about 0.1 eV too high for each Sn atom, as our fit to measured intermetallics also finds, with a wide scatter. That changes its energy above the hull only where elemental Sn is a competing phase."], "caution": "Some of these results are doubtful; see the notes after them.", "values": {"sites": {"Y": {"Vzz_1e21_V_per_m2": 1.45, "asymmetry": 0.3}, "Pt": {"Vzz_1e21_V_per_m2": 6.37, "asymmetry": 0.99}, "Sn1": {"Vzz_1e21_V_per_m2": 14.9, "asymmetry": 0.1}, "Sn2": {"Vzz_1e21_V_per_m2": 9.16, "asymmetry": 0.31}, "Sn3": {"Vzz_1e21_V_per_m2": 12.2, "asymmetry": 1.0}}}, "structure": {"cell": {"a": 4.585, "b": 24.437, "c": 4.434}, "sites": [["Y", "4i", 0, 0.1657, 0], ["Pt", "4j", 0, 0.3843, 0.5], ["Sn", "4i", 0, 0.4421, 0], ["Sn", "4j", 0, 0.0589, 0.5], ["Sn", "4j", 0, 0.2805, 0.5]], "relaxed_in": "r²SCAN", "starting_structure": "a guess, made by putting other elements into a known structure and scaling its cell"}, "ground_state": {"method": "r²SCAN", "program": "dft", "energy_above_hull_meV_per_atom": 123, "magnetic_order": "none"}, "notes_on_the_results": {"notes": ["By Löwdin's projections in the DFT code, Pt's d orbitals hold 9.10 electrons, and dxy + dx²−y² − (dxz + dyz)/2 − dz² is +0.03, with z along the axis of Vzz. These counts move charge from anions to cations, so they compare only between sites with like neighbours, and to about 0.03 electron. A positive imbalance makes Vzz more positive, but uneven p orbitals, which aren't counted, often outweigh it.", "The gradient at Pt is what is left of large parts that cancel.", "At Y, Sn1, Sn2 and Sn3, a coarser mesh of k-points may change the gradient by up to a quarter, or by 0.04 × 10²¹ V/m² where it is small.", "Where the asymmetry is near 1, Vzz's sign and axis say little."]}, "run_times": {"this_property": ["r²SCAN single point with electric field gradients (10 atoms, 1,600 k-points): 4.4 min on 4 vCPUs (Intel Xeon).", "r²SCAN single point with electric field gradients on a coarser k-mesh as a check (10 atoms, 800 k-points): 2.3 min on 4 vCPUs (Intel Xeon).", "r²SCAN single point (10 atoms, 336 k-points): 1.8 min on 4 vCPUs (Intel Xeon).", "Together these used 34 vCPU-minutes."]}}